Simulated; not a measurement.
{"formula": "K2Mo3As4O20", "space_group": "C2/c", "property": "orbital make-up of the electronic states", "method": {"name": "r²SCAN, with Löwdin's projections of the states", "program": "our DFT code", "known_error": "In our tests on 61 crystals, our DFT code and VASP agreed within 0.05 eV on a centre and 1 point on a share nine times in ten, but another choice of orbitals often changes a share by 10 to 60% of itself, and typically moves a centre by 0.1 eV, or by 0.3 for an early metal's d and 0.7 for a metal's p."}, "notes": ["Our DFT code projects the states on free atoms' orbitals, made orthogonal by Löwdin's method, and our own script averages over energy, so counts and shares are approximate.", "A shell's centre is the mean energy of the middle 80% of its filled states, over all its element's atoms, and its marks are the means around their 10% and 90% points. Its count includes its share of the bonds, so a formally empty shell has one too.", "What a shell has below the lowest energy that is counted, as in the 2s bands of N, O and F, is left out, so its count can be short.", "Energies are from the valence-band top, and states are counted down to −12 eV, or −17 for K 3p and As 4s. A shell may have gaps between its marks, so its centre is a mean and needn't be a level. Weight in a distant band can pull a mark far out, and the centre too.", "The shares of the highest filled and the lowest empty state are means over any states that are degenerate with them. Those within 0.3 eV can differ, since a flatter band nearby can outweigh that state.", "The rest of the states lies in shells that aren't named, such as most elements' outer s, or in no orbital, as between the atoms. Most metals' empty p shells aren't projected on, so their neighbours' counts and shares take in part of that weight.", "The remaining notes are on the crystal's structure and ground state.", "In a wide-gap oxide of Ti, V, Nb, Ta, Mo or W, the gap in r²SCAN is typically 0 to 15% below the measured edge of absorption, by our tests."], "values": {"filled_shells": {"K 3p": {"electrons_per_atom": 6.0, "centre_eV": -10.47, "lower_mark_eV": -10.5, "upper_mark_eV": -10.4}, "Mo 4d": {"electrons_per_atom": 3.4, "centre_eV": -3.64, "lower_mark_eV": -5.6, "upper_mark_eV": -2.1}, "As 4s": {"electrons_per_atom": 0.5, "centre_eV": -8.8, "lower_mark_eV": -9.7, "upper_mark_eV": -6.4}, "As 4p": {"electrons_per_atom": 1.2, "centre_eV": -4.85, "lower_mark_eV": -6.7, "upper_mark_eV": -2.1}, "O 2p": {"electrons_per_atom": 4.8, "centre_eV": -2.27, "lower_mark_eV": -5.7, "upper_mark_eV": -0.5}}, "shares_within_0.3_eV_of_the_valence_band_top_percent": {"O 2p": 98, "the rest": 2}, "shares_within_0.3_eV_of_the_conduction_band_bottom_percent": {"Mo 4d": 56, "O 2p": 30, "As 4s": 5, "As 4p": 2, "the rest": 6}, "shares_of_the_highest_filled_state_percent": {"O 2p": 98, "the rest": 2}, "shares_of_the_lowest_empty_state_percent": {"Mo 4d": 55, "O 2p": 29, "As 4s": 7, "As 4p": 2, "the rest": 7}}, "structure": {"cell": {"a": 17.553, "b": 8.928, "c": 12.042, "beta": 112.94}, "sites": [["K", "8f", 0.0974, 0.25, 0.1041], ["Mo", "4e", 0, 0.9249, 0.25], ["Mo", "8f", 0.1674, 0.4982, 0.8609], ["As", "8f", 0.1407, 0.1524, 0.4611], ["As", "8f", 0.1814, 0.1563, 0.7321], ["O", "8f", 0.0337, 0.1944, 0.8686], ["O", "8f", 0.042, 0.1155, 0.3756], ["O", "8f", 0.0796, 0.4905, 0.2351], ["O", "8f", 0.1092, 0.0322, 0.7361], ["O", "8f", 0.1337, 0.4623, 0.9719], ["O", "8f", 0.1382, 0.2436, 0.5911], ["O", "8f", 0.1786, 0.2769, 0.3903], ["O", "8f", 0.2005, 0.0028, 0.5115], ["O", "8f", 0.2003, 0.2913, 0.8362], ["O", "8f", 0.2314, 0.4319, 0.244]], "relaxed_in": "r²SCAN", "starting_structure": "a measured one from the Crystallography Open Database"}, "ground_state": {"method": "r²SCAN", "program": "our DFT code", "energy_above_hull_meV_per_atom": 7, "magnetic_order": "none"}, "notes_on_the_results": {"notes": ["The highest energy at which K 3p holds most of the states is −10.41 eV, and the next band begins 0.70 eV above that."]}, "run_times": {"this_property": ["Our DFT code, r²SCAN single point with density of states (58 atoms, 48 k-points, 245-point k-mesh for the density of states): 3.5 min on 16 vCPUs (AMD EPYC)."]}}